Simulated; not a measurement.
{"series": "Core levels after adsorption of HCl on the close-packed faces of bare metals", "what_changes": "the metal", "about": "These values are gathered from the members' own records, and the series may have further members that aren't given here. A pair of members is compared in the methods that have both. The methods disagree on it if two put it in opposite orders, each by more than any stated margin, and it's otherwise too close to tell if one is within that margin. Signs are counted likewise. A percentage is null where the mean size is within the margin. Agreement between methods doesn't show that they're right.", "quantities": [{"quantity": "Cl 2p3/2 binding energy from the Fermi level, in eV", "methods_and_checks": ["Plane-wave PAW DFT in VASP 6.6.1, as the difference of total energies with and without a core hole, corrected on a surface for the hole's periodic images. Each functional takes the same structure, which r²SCAN+rVV10 in our DFT code relaxed, mostly from a learned potential's proposal. Each element's binding energies are tied to one measured line, so the functionals' agreement on their size shows little, and it's their changes between members that test them. The runs have a frozen core, and on our test molecules r²SCAN's 2p shifts of Al, Si, P and S were on average 6 to 7% larger than all-electron PySCF's, by up to 0.6 eV, and some metals' were off by as large a share or more. A small shift whose initial- and final-state parts nearly cancel can be off by a larger one. A member with unlike atoms of an element gives the sort that its note names. Unless the quantity names an element, that atom can be of another element from one member to the next, as the one that binds comes first. Outside metals each face has its own zero, its vacuum level, so a change of binding energy between faces includes that of their potentials, and spectra wouldn't show it as it stands. Members can differ in their site and coverage, and their own records have the known errors."], "members": [{"member": "bare Mo(110)", "note": "2p3/2 of Cl in HCl, bonded to H, and to Mo of the surface", "r²SCAN": 200.76, "RPBE": 200.7, "PBEsol": 200.66}, {"member": "bare Ru(0001)", "note": "2p3/2 of Cl in HCl, bonded to H, and to Ru of the surface", "r²SCAN": 200.49, "RPBE": 200.43, "PBEsol": 200.37}, {"member": "bare Rh(111)", "note": "2p3/2 of Cl in HCl, bonded to H, and to Rh of the surface", "r²SCAN": 200.38, "RPBE": 200.32, "PBEsol": 200.23}, {"member": "bare W(110)", "note": "2p3/2 of Cl in HCl, bonded to H, and to W of the surface; its sort is unchecked against measurements", "r²SCAN": 200.75, "RPBE": 200.7, "PBEsol": 200.68}], "agreement": {"margin": 0.1, "all methods": {"on_each_member's_sign": {"agree": 4, "disagree": 0}, "on_each_pair's_order": {"agree": 5, "disagree": 0, "too_close_to_tell": 1}}, "RPBE against r²SCAN": {"on_each_member's_sign": {"agree": 4, "disagree": 0}, "on_each_pair's_order": {"agree": 5, "disagree": 0, "too_close_to_tell": 1}, "mean_difference": -0.0575, "mean_absolute_difference_as_percent_of_the_mean_size": 0.0, "mean_absolute_difference_in_changes_between_members_as_percent_of_their_mean_size": 2.1}, "PBEsol against r²SCAN": {"on_each_member's_sign": {"agree": 4, "disagree": 0}, "on_each_pair's_order": {"agree": 5, "disagree": 0, "too_close_to_tell": 1}, "mean_difference": -0.11, "mean_absolute_difference_as_percent_of_the_mean_size": 0.1, "mean_absolute_difference_in_changes_between_members_as_percent_of_their_mean_size": 18.6}}}, {"quantity": "shift from free HCl's Cl bonded to H, in eV", "methods_and_checks": ["Plane-wave PAW DFT in VASP 6.6.1, as the difference of total energies with and without a core hole, corrected on a surface for the hole's periodic images. Each functional takes the same structure, which r²SCAN+rVV10 in our DFT code relaxed, mostly from a learned potential's proposal. Each element's binding energies are tied to one measured line, so the functionals' agreement on their size shows little, and it's their changes between members that test them. The runs have a frozen core, and on our test molecules r²SCAN's 2p shifts of Al, Si, P and S were on average 6 to 7% larger than all-electron PySCF's, by up to 0.6 eV, and some metals' were off by as large a share or more. A small shift whose initial- and final-state parts nearly cancel can be off by a larger one. A member with unlike atoms of an element gives the sort that its note names. Unless the quantity names an element, that atom can be of another element from one member to the next, as the one that binds comes first. Outside metals each face has its own zero, its vacuum level, so a change of binding energy between faces includes that of their potentials, and spectra wouldn't show it as it stands. Members can differ in their site and coverage, and their own records have the known errors."], "members": [{"member": "bare Mo(110)", "note": "2p3/2 of Cl in HCl, bonded to H, and to Mo of the surface; counted from free HCl's Cl bonded to H", "r²SCAN": -2.0, "RPBE": -2.25, "PBEsol": -1.99}, {"member": "bare Ru(0001)", "note": "2p3/2 of Cl in HCl, bonded to H, and to Ru of the surface; counted from free HCl's Cl bonded to H", "r²SCAN": -1.86, "RPBE": -2.09, "PBEsol": -1.85}, {"member": "bare Rh(111)", "note": "2p3/2 of Cl in HCl, bonded to H, and to Rh of the surface; counted from free HCl's Cl bonded to H", "r²SCAN": -1.87, "RPBE": -2.1, "PBEsol": -1.87}, {"member": "bare W(110)", "note": "2p3/2 of Cl in HCl, bonded to H, and to W of the surface; counted from free HCl's Cl bonded to H; its sort is unchecked against measurements", "r²SCAN": -1.73, "RPBE": -2.01, "PBEsol": -1.79}], "agreement": {"margin": 0.1, "all methods": {"on_each_member's_sign": {"agree": 4, "disagree": 0}, "on_each_pair's_order": {"agree": 3, "disagree": 0, "too_close_to_tell": 3}}, "RPBE against r²SCAN": {"on_each_member's_sign": {"agree": 4, "disagree": 0}, "on_each_pair's_order": {"agree": 3, "disagree": 0, "too_close_to_tell": 3}, "mean_difference": -0.247, "mean_absolute_difference_as_percent_of_the_mean_size": 13.3, "mean_absolute_difference_in_changes_between_members_as_percent_of_their_mean_size": 20.7}, "PBEsol against r²SCAN": {"on_each_member's_sign": {"agree": 4, "disagree": 0}, "on_each_pair's_order": {"agree": 3, "disagree": 0, "too_close_to_tell": 3}, "mean_difference": -0.01, "mean_absolute_difference_as_percent_of_the_mean_size": 1.1, "mean_absolute_difference_in_changes_between_members_as_percent_of_their_mean_size": 26.8}}}, {"quantity": "shift from the substrate's own line, of a surface atom that the species has changed, in eV", "methods_and_checks": ["Plane-wave PAW DFT in VASP 6.6.1, as the difference of total energies with and without a core hole, corrected on a surface for the hole's periodic images. Each functional takes the same structure, which r²SCAN+rVV10 in our DFT code relaxed, mostly from a learned potential's proposal. Each element's binding energies are tied to one measured line, so the functionals' agreement on their size shows little, and it's their changes between members that test them. The runs have a frozen core, and on our test molecules r²SCAN's 2p shifts of Al, Si, P and S were on average 6 to 7% larger than all-electron PySCF's, by up to 0.6 eV, and some metals' were off by as large a share or more. A small shift whose initial- and final-state parts nearly cancel can be off by a larger one. A member with unlike atoms of an element gives the sort that its note names. Unless the quantity names an element, that atom can be of another element from one member to the next, as the one that binds comes first. Outside metals each face has its own zero, its vacuum level, so a change of binding energy between faces includes that of their potentials, and spectra wouldn't show it as it stands. Members can differ in their site and coverage, and their own records have the known errors."], "members": [{"member": "bare Mo(110)", "note": "3d5/2 of surface Mo bonded to 10 Mo, and to Cl of the species", "r²SCAN": -0.12, "RPBE": -0.15, "PBEsol": -0.14}, {"member": "bare Ru(0001)", "note": "3d5/2 of surface Ru bonded to 9 Ru, and to Cl of the species", "r²SCAN": -0.28, "RPBE": -0.27, "PBEsol": -0.24}, {"member": "bare Rh(111)", "note": "3d5/2 of surface Rh bonded to 9 Rh, and to Cl of the species", "r²SCAN": -0.31, "RPBE": -0.33, "PBEsol": -0.31}, {"member": "bare W(110)", "note": "4f7/2 of surface W bonded to 10 W, and to Cl of the species; its sort is unchecked against measurements", "r²SCAN": -0.12, "RPBE": -0.12, "PBEsol": -0.1}], "agreement": {"margin": 0.1, "all methods": {"on_each_member's_sign": {"agree": 3, "disagree": 0, "too_close_to_tell": 1}, "on_each_pair's_order": {"agree": 3, "disagree": 0, "too_close_to_tell": 3}}, "RPBE against r²SCAN": {"on_each_member's_sign": {"agree": 4, "disagree": 0}, "on_each_pair's_order": {"agree": 4, "disagree": 0, "too_close_to_tell": 2}, "mean_difference": -0.01, "mean_absolute_difference_as_percent_of_the_mean_size": 7.2, "mean_absolute_difference_in_changes_between_members_as_percent_of_their_mean_size": 19.2}, "PBEsol against r²SCAN": {"on_each_member's_sign": {"agree": 3, "disagree": 0, "too_close_to_tell": 1}, "on_each_pair's_order": {"agree": 3, "disagree": 0, "too_close_to_tell": 3}, "mean_difference": 0.01, "mean_absolute_difference_as_percent_of_the_mean_size": 9.6, "mean_absolute_difference_in_changes_between_members_as_percent_of_their_mean_size": 27.4}}}]}